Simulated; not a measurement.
{"formula": "C6H8O4Zn", "space_group": "P2/c", "property": "spin–orbit splittings at the band edges", "method": {"name": "r²SCAN with spin–orbit coupling", "program": "dft", "known_error": "In our tests on 11 semiconductors with no atom heavier than tellurium, r²SCAN's split-off energies were typically 5% under the measured ones (in Carrier and Wei, arXiv:cond-mat/0403409), while its gaps are usually too narrow, and its spin splittings have had only one test against measurement (Sakano et al., arXiv:1205.3005)."}, "notes": ["The bands, and so the gap, were made self-consistent with spin–orbit coupling, with no atom moved.", "The crystal has an inversion, which with time reversal keeps every level twofold, so no band's spins are split.", "Coordinates of k are in the reciprocal axes of the conventional cell.", "The remaining notes are on the crystal's structure and ground state.", "The gap in r²SCAN+rVV10 is typically 20 to 30% too narrow, by our tests."], "values": {"r²SCAN_gap_without_the_coupling_eV": 5.47, "r²SCAN_gap_with_the_coupling_eV": 5.47, "valence_top_at": "zone-boundary point k = (0, 0.5, 0)", "conduction_bottom_at": "Γ", "valence_spin_splitting_meV": 0, "valence_spin_splitting_coefficient_α_eV_Å": 0, "conduction_spin_splitting_meV": 0, "conduction_spin_splitting_coefficient_α_eV_Å": 0}, "structure": {"cell": {"a": 15.873, "b": 4.741, "c": 9.132, "beta": 90.78}, "sites": [["Zn", "4g", 0.244, 0.0382, 0.2095], ["H", "4g", -0.0035, 0.2788, 0.8778], ["H", "4g", 0.0645, 0.2648, 0.0297], ["H", "4g", 0.0626, 0.248, 0.3083], ["H", "4g", 0.1321, 0.2802, 0.4546], ["H", "4g", 0.362, 0.4492, 0.0946], ["H", "4g", 0.4228, 0.1464, 0.1185], ["H", "4g", 0.4421, 0.4231, 0.3704], ["H", "4g", 0.5011, 0.2667, 0.8842], ["C", "4g", 0.0309, 0.4112, 0.9564], ["C", "4g", 0.0943, 0.4056, 0.3773], ["C", "4g", 0.1552, 0.4369, 0.7828], ["C", "4g", 0.3357, 0.1256, 0.9429], ["C", "4g", 0.3979, 0.2899, 0.0344], ["C", "4g", 0.4686, 0.426, 0.9493], ["O", "4g", 0.1443, 0.1751, 0.7639], ["O", "4g", 0.2167, 0.4371, 0.2245], ["O", "4g", 0.2722, 0.0116, 0.0019], ["O", "4g", 0.3468, 0.1037, 0.8066]], "relaxed_in": "r²SCAN+rVV10", "starting_structure": "a measured one from the Crystallography Open Database"}, "ground_state": {"method": "r²SCAN+rVV10", "program": "dft", "energy_above_hull_meV_per_atom": 94, "magnetic_order": "none"}, "notes_on_the_results": {"notes": ["Without the coupling, neither edge is a threefold level that lies clear of the other bands, so no split-off energy is given."]}, "run_times": {"this_property": ["r²SCAN single point, 2 runs (76 atoms): 9 s (16 k-points) and 19 s (60 k-points) on 16 vCPUs (AMD EPYC).", "r²SCAN single point with band energies, 3 runs (76 atoms, 16 k-points): from 10 s (bands at 9 k-points) to 30 s (bands at 53 k-points) on 16 vCPUs (AMD EPYC), summing to 57 s.", "r²SCAN+SOC single point with band energies (76 atoms, 16 k-points, with a search for the band edges over many further k-points): 34 s on 16 vCPUs (AMD EPYC).", "Together these used 32 vCPU-minutes."]}}